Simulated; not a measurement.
{"formula": "AgGaO2", "space_group": "R-3m", "property": "vacancy", "of": {"defect": "Ga vacancy", "charge": 0}, "method": {"name": "r²SCAN supercell, relaxed in a fixed cell", "program": "dft", "known_error": "In 25 pure metals the vacancy's energy was 0.3 eV from the measured one on average and up to 1.1 eV off, and five vacancies other than O's in compounds with a gap were 0.2 to 1.1 eV too low; no alloy or metallic compound was checked, and of magnetic compounds only two oxides, whose O vacancies were 0.3 and 0.9 eV too high."}, "notes": ["It is in a supercell of 100 atoms that repeats every 10.6 Å.", "In the compound the chemical potential of Ga is at most its element's, and wherever it is lower, the vacancy costs less by as much.", "Only the neutral defect was calculated, though in a crystal with a gap a charged one may cost less.", "The remaining notes are on the crystal's structure and ground state.", "r²SCAN puts Cu's and Ag's filled d levels too high, so such a compound's gap is typically 0.8 to 1.5 eV too narrow, and can close."], "caution": "Some of these results are doubtful; see the notes after them.", "structure": {"cell": {"a": 2.984, "c": 18.626}, "sites": [["Ag", "3a", 0, 0, 0], ["Ga", "3b", 0, 0, 0.5], ["O", "6c", 0, 0, 0.1128]], "relaxed_in": "r²SCAN", "starting_structure": "a calculated one from the Open Quantum Materials Database"}, "values": {"formation_energy_with_its_atom_put_in_its_element_eV": 8.34, "the_same_with_no_atom_moved_eV": 9.92, "element_as": "α-Ga (space group Cmce)", "change_of_net_moment_muB": null}, "ground_state": {"method": "r²SCAN", "program": "dft", "energy_above_hull_meV_per_atom": 0, "magnetic_order": "none"}, "notes_on_the_results": {"notes": ["The energy with no atom moved is rough, since it adds the gain by relaxing as found on the relaxation's coarser k-points.", "Relaxing moves the nearest atoms: 6 O by 0.21 Å outwards.", "It has no moment in this cell, where both spins share an odd number of electrons equally, though a lone vacancy would have at least one unpaired. The crystal's gap in r²SCAN is 1.10 eV, and the vacancy leaves 3.0 empty states about 0.1 eV above the valence band.", "Many real oxides, nitrides and halides trap a hole on one or two anions beside a cation's vacancy, and a functional without exact exchange tends to spread it. So such a vacancy's empty levels may lie much deeper in the gap, and nothing here shows that it is a shallow acceptor.", "The final run's finer k-points raised the vacancy's energy by 0.12 eV, which is included. A learned potential (PET-OMat) gave DFT its first guess, and found no other low minimum by pushing the atoms around this vacancy. Two further starting structures for DFT had a new bond between two of the vacancy's anions. Those gave no clearly lower form. Also relaxed: the same site from a starting structure with bonded anions, 1.55 eV higher (its largest move is O's 0.79 Å and its shortest new contact is O–O at 1.48 Å)."]}, "run_times": {"this_property": ["The learned potential PET-OMat, relaxations of a supercell with a vacancy (99 atoms, 1 defect position): 40 s on 16 vCPUs (Intel Xeon).", "r²SCAN relaxation in a fixed cell, 5 runs (4 k-points): from 19 s (100 atoms, 4 steps) to 50 s (99 atoms, spin-polarised, 4 steps) on 16 vCPUs (AMD EPYC), summing to 3.0 min.", "r²SCAN single point, 7 runs (99 atoms): from 28 s to 48 s (both of those: 4 k-points, spin-polarised) on 16 vCPUs (AMD EPYC), summing to 4.3 min.", "r²SCAN single point, 5 runs: from 4 s (4 atoms, 100 k-points) to 1.9 min (99 atoms, 4 k-points, spin-polarised) on 4 vCPUs, summing to 4.3 min.", "Together these used 2.4 vCPU-hours.", "Its runs, timed or not, include those on the perfect crystal, but not any shared ones behind its element's energy."]}}